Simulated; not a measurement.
{"formula": "Li2Ti3O7", "space_group": "P2_1/m", "property": "lattice thermal conductivity", "of": {"temperature_K": 300}, "method": {"name": "the phonons' Boltzmann equation with three-phonon, four-phonon and isotope scattering, and wave-like tunnelling between branches, on forces from r²SCAN", "program": "The DFT code, phono3py 4.13 and FourPhonon 1.3, with our own scripts for the force constants", "known_error": "In our test of r²SCAN near 300 K on 44 crystals that are bonded in three dimensions, it lay typically 13% above single crystals' measured values and 50% above polycrystals', and one in ten was off by a factor of 2."}, "notes": ["The crystal is taken as perfectly ordered, and any mixing of its elements on one kind of site, as in a solid solution, would usually lower the conductivity, and greatly if their masses differ widely.", "The conductivity is a mean over directions, for the perfect lattice as it is at 0 K, whether or not that survives to this temperature.", "The force constants were fitted to the forces in 70 randomly displaced supercells, with Born charges found by perturbation theory with r²SCAN.", "The strongest bonds set the cubic forces' share, which says little of a loosely held atom.", "The carriers' medians are weighted by the heat that each mode carries, and that of the free path needn't be the product of the other two. These medians follow whichever modes still carry the heat, so more scattering can raise them.", "The carriers' speed along a direction is only its part that way, and the figures that name no direction are of the mean.", "Branches are counted from the lowest at each wavevector.", "The phonons' mesh has 275 wavevectors, and a listed mode's share of the heat is that of all its equivalent wavevectors together. The modes nearest Γ also stand for the longer waves that the mesh misses, so their shares, and those of the lowest frequencies, depend on the mesh.", "Tunnelling between branches is in the conductivity, and is left out of the shares of the heat and of the medians.", "An element's sites are numbered in the order in which the structure lists them.", "Wavevectors q are in the reciprocal axes of the conventional cell.", "The remaining notes are on the crystal's structure and ground state.", "In a wide-gap oxide of Ti, V, Nb, Ta, Mo or W, the gap in r²SCAN is typically 0 to 15% below the measured edge of absorption, by our tests."], "caution": "The crystal's structure or ground state is in some doubt; see the notes after the results.", "structure": {"cell": {"a": 7.535, "b": 3.727, "c": 9.363, "beta": 97.35}, "sites": [["Li", "2e", 0.0741, 0.25, 0.0939], ["Li", "2e", 0.9004, 0.25, 0.6751], ["Ti", "2e", 0.2345, 0.25, 0.8416], ["Ti", "2e", 0.3348, 0.25, 0.5322], ["Ti", "2e", 0.4473, 0.25, 0.2211], ["O", "2e", 0.0093, 0.25, 0.8756], ["O", "2e", 0.1465, 0.25, 0.6291], ["O", "2e", 0.2432, 0.25, 0.3366], ["O", "2e", 0.3207, 0.25, 0.051], ["O", "2e", 0.4929, 0.25, 0.7425], ["O", "2e", 0.5944, 0.25, 0.4513], ["O", "2e", 0.6957, 0.25, 0.1641]], "relaxed_in": "r²SCAN", "starting_structure": "a calculated one from the Materials Project"}, "values": {"conductivity_W_per_m_K": 4.7, "conductivity_by_axis_W_per_m_K": {"a": 2.6, "b": 6.8, "c": 5.0}, "principal_conductivities_W_per_m_K": [2.2, 5.2, 6.8], "isotopically_pure_conductivity_W_per_m_K": 4.7, "conductivity_in_100_nm_grains_W_per_m_K": 3.5, "conductivity_by_axis_within_one_100_nm_grain_W_per_m_K": {"a": 2.0, "b": 5.2, "c": 3.5}, "frequency_below_which_heat_is_carried_in_100_nm_grains_cm-1": {"50%": 94, "90%": 339}, "percent_of_heat_by_the_lowest_three_branches_in_100_nm_grains": 61, "lattice_thermal_diffusivity_mm2_per_s": 1.7, "isochoric_heat_capacity_MJ_per_m3_K": 2.8, "heat_carriers": {"median_free_path_nm": 24, "median_speed_km_per_s": 3.8, "median_lifetime_ps": 5.9, "percent_of_heat_capacity_that_carries_half_the_heat": 0.52}, "heat_carriers_along_the_best_direction": {"median_speed_km_per_s": 3.2, "median_lifetime_ps": 3.7, "percent_of_heat_capacity_that_carries_half_the_heat": 0.44}, "heat_carriers_along_the_worst_direction": {"median_speed_km_per_s": 1.9, "median_lifetime_ps": 5.3, "percent_of_heat_capacity_that_carries_half_the_heat": 0.27}, "frequency_below_which_heat_is_carried_cm-1": {"50%": 74, "90%": 292}, "percent_of_heat_by_frequency_cm-1": {"0 to 50": 33, "50 to 100": 34, "100 to 150": 13, "150 to 200": 6, "200 to 250": 3, "250 to 300": 2, "300 to 350": 3, "350 to 400": 2, "over 400": 4}, "percent_of_heat_by_branch": {"1": 18, "2": 36, "3": 19, "4": 4, "5": 4, "6": 1, "7 to 72": 19}, "modes_that_carry_the_most_heat": [{"branch": 2, "at": "q = (0, 1/11, 0)", "equivalent_wavevectors": 2, "frequency_cm-1": 38, "speed_km_per_s": 4.7, "lifetime_ps": 69, "percent_of_heat": 8.2}, {"branch": 2, "at": "q = (0, 0, 1/5)", "equivalent_wavevectors": 2, "frequency_cm-1": 32, "speed_km_per_s": 4.4, "lifetime_ps": 73, "percent_of_heat": 6.5}, {"branch": 3, "at": "q = (0, 0, 1/5)", "equivalent_wavevectors": 2, "frequency_cm-1": 55, "speed_km_per_s": 7.2, "lifetime_ps": 14, "percent_of_heat": 3.3}, {"branch": 3, "at": "q = (0, 1/11, 1/5)", "equivalent_wavevectors": 4, "frequency_cm-1": 89, "speed_km_per_s": 7.6, "lifetime_ps": 6.0, "percent_of_heat": 3.1}, {"branch": 2, "at": "q = (1/5, 0, −1/5)", "equivalent_wavevectors": 2, "frequency_cm-1": 45, "speed_km_per_s": 4.2, "lifetime_ps": 28, "percent_of_heat": 2.6}, {"branch": 3, "at": "q = (0, 1/11, 0)", "equivalent_wavevectors": 2, "frequency_cm-1": 71, "speed_km_per_s": 8.2, "lifetime_ps": 7.0, "percent_of_heat": 2.6}, {"branch": 2, "at": "q = (1/5, 1/11, 0)", "equivalent_wavevectors": 4, "frequency_cm-1": 50, "speed_km_per_s": 3.9, "lifetime_ps": 16, "percent_of_heat": 2.3}, {"branch": 2, "at": "q = (1/5, 0, 0)", "equivalent_wavevectors": 2, "frequency_cm-1": 34, "speed_km_per_s": 3.7, "lifetime_ps": 21, "percent_of_heat": 1.7}], "heat_capacity_weighted_anharmonic_linewidth_percent_of_frequency": 3.3, "cubic_forces_at_classical_thermal_displacements_percent_of_harmonic": 15, "four_phonon_percent_of_heat_carrying_phonons_scattering": 7, "tunnelling_percent_of_conductivity": 17}, "ground_state": {"method": "r²SCAN", "program": "dft", "energy_above_hull_meV_per_atom": 20, "magnetic_order": "none"}, "notes_on_the_results": {"notes": ["The direction of the lowest principal value lies 14° from the normal to b and c.", "The conductivity would be 6% higher without four-phonon scattering, and unchanged in the relaxation-time approximation.", "Our own correction for the longest sound waves, which phono3py's mesh samples poorly, gives 15% of the conductivity.", "The grains' walls are taken to scatter every phonon. The conductivity in grains includes 0.80 W/(m K) of tunnelling, which was calculated again with the walls' scattering added to the modes' widths. The values by axis within one grain include tunnelling.", "Tunnelling isn't calculated again for the mean values without four-phonon scattering and with one isotope of each element, but is held at 0.80 W/(m K).", "By the fitted force constants, the lowest optical mode at Γ is 116 cm⁻¹, with 66% of its kinetic energy on Ti (34% on Ti1 and 25% on Ti3) and 31% on O; and the lowest mode of the waves that double the cell, at q = (1/2, 0, 0), is 61 cm⁻¹, moving the atoms mostly along b, with 60% of its kinetic energy on Ti (24% on Ti3 and 23% on Ti2) and 40% on O. A mode can be low because its atoms are heavy, so these shares needn't show which atom is held most loosely.", "A separate calculation of its harmonic spectrum, by frozen waves, found no imaginary mode at its own wavevectors.", "The remaining notes are on the crystal's structure and ground state.", "Learned potentials relaxed some other structures of this formula and put them higher, and DFT didn't calculate them, so one may still be lower."]}, "run_times": {"this_property": ["Drawing of randomly displaced supercells: 4 s on 4 vCPUs (AMD EPYC).", "r²SCAN single point, 72 runs: from 7 s (120 atoms, 2 k-points) to 28 s (120 atoms, 2×2×2 k-mesh) on 16 vCPUs (AMD EPYC), summing to 15 min.", "r²SCAN single point, 2 runs (96 atoms, 2 k-points): 16 to 19 s each on 4 vCPUs (AMD EPYC).", "r²SCAN DFPT permittivity and Born charges with their ground state (24 atoms, 36 k-points, further k-points of its own for the field's response): 15 s on 16 vCPUs (AMD EPYC).", "phono3py and FourPhonon, phonon Boltzmann transport with three-phonon scattering and randomly sampled four-phonon processes, after a fit of force constants to given forces (24 atoms, 275 three-phonon q-points): 8.1 min on 16 vCPUs (AMD EPYC).", "Together these used 6.3 vCPU-hours."]}}